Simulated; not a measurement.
{"formula": "Cu2SnS3", "space_group": "Fdd2", "property": "relaxed structure and formation energy", "method": {"name": "r²SCAN", "program": "dft", "known_error": "On compounds other than oxides and halides in our tests, it missed measured formation enthalpies by 0.06 eV per atom and volumes by 1.6% on average. Its competing phases and elements may have used any of our builds. Put on one zero, their energies agreed within 0.13 meV per atom in nine of ten, but about one magnetic run in fifty ended in another state."}, "notes": ["A learned potential took the relaxation's first steps, and DFT finished it. No distortion of lower symmetry was looked for, except any that an order of spins or orbitals brings, so the crystal may be unstable against one.", "The values with spin–orbit coupling rest on a further run, with no atom moved. All the others leave it out.", "The hull is built from a list of measured and predicted phases of these elements, in the same method. Most of those were relaxed by a learned potential and then loosely by DFT, which in a few left the potential's cell as it was.", "In our tests the cohesive energies of 22 transition metals missed by 0.4 eV per atom on average, and a compound carries its elements' errors in proportion.", "A label such as Cu1 counts that element's sites, in the structure's order.", "The formation energy is relative to fcc Cu, grey Sn and orthorhombic S₈.", "The relaxed crystal is itself among the listed phases, one from the Materials Project.", "r²SCAN puts Cu's and Ag's filled d levels too high, so such a compound's gap is typically 0.6 to 1.1 eV too narrow, and can close."], "caution": "Some of these results are doubtful; see the notes after them.", "values": {"formation_energy_eV_per_atom": -0.42, "energy_above_hull_meV_per_atom": 21, "cohesive_energy_eV_per_atom": 3.74, "band_gap_eV": 0.0, "states_at_fermi_level_per_eV_per_atom": 0.009, "unenhanced_sommerfeld_coefficient_mJ_per_K2_per_mol_of_atoms": 0.02, "density_g_per_cm3": 4.74, "volume_Å3_per_atom": 19.98, "magnetic_order": "none", "formation_energy_with_spin_orbit_eV_per_atom": -0.417, "band_gap_with_spin_orbit_eV": 0.0, "states_at_fermi_level_with_spin_orbit_per_eV_per_atom": 0.008, "dimensions_of_bonding": 3, "is_polar": true, "nearest_neighbours_Å": {"Cu–S": 2.29, "Sn–S": 2.41}, "neighbours": {"Cu1, Cu2 and Cu3": "4 S at 2.29 to 2.33 Å [CuS₄ tetrahedron, angles 104 to 115°]", "Sn": "4 S (2 at 2.41, 1 at 2.51 and 1 at 2.52 Å) [SnS₄ tetrahedron, angles 103 to 116°]", "S1 and S3": "3 Cu at 2.29 to 2.30 Å and 1 Sn at 2.41 Å", "S2": "2 Cu at 2.33 Å and 2 Sn at 2.51 and 2.52 Å"}, "shortest_distances_of_other_pairs_Å": {"Cu–Sn": 3.66, "Cu–Cu": 3.76, "Sn–Sn": 3.95}, "lowest_mixture_of_other_formulas": [{"formula": "Cu3SnS4", "space_group": "I-42m", "share_of_atoms": 0.889, "formation_energy_eV_per_atom": -0.435, "structure_is_from": "Alexandria"}, {"formula": "SnS", "space_group": "Pnma", "share_of_atoms": 0.111, "formation_energy_eV_per_atom": -0.488, "structure_is_from": "the Materials Project"}], "energy_above_that_mixture_meV_per_atom": 21}, "measured": ["Measured on Cu2SnS3 (cubic, F-43m): density 4.69 g/cm³ (X-ray density).", "Measured on Cu2SnS3 (cubic, F-43m): density 4.69 g/cm³ (X-ray density from lattice parameters).", "Measured on Cu2SnS3 (Cc): formation enthalpy -264 kJ/mol (from its formation enthalpy from sulphides).", "Measured on Cu2SnS3 (phase not stated): formation enthalpy -263.79 kJ/mol (298 K, from measured reaction enthalpy plus reference data).", "Measured on Cu2SnS3 (phase not stated): formation enthalpy -242.6 kJ/mol (298 K, EMF).", "Measured on Cu2SnS3 (Cc): volume 20.11 Å³/atom (diffraction)."], "structure": {"cell": {"a": 7.661, "b": 23.008, "c": 10.879}, "sites": [["Cu", "8a", 0, 0, 0], ["Cu", "8a", 0, 0, 0.4944], ["Cu", "16b", 0.0063, 0.1666, 0.4924], ["Sn", "16b", 0.0166, 0.3289, 0.4946], ["S", "16b", 0.0023, 0.2548, 0.8626], ["S", "16b", 0.0107, 0.0795, 0.8681], ["S", "16b", 0.0157, 0.4168, 0.8791]], "relaxed_in": "r²SCAN", "before_relaxation": {"source": "a calculated one from the Alexandria database", "space_group": "Fdd2", "cell": {"a": 7.734, "b": 23.206, "c": 10.991}, "sites": [["Cu", "8a", 0, 0, 0], ["Cu", "8a", 0, 0, 0.4935], ["Cu", "16b", 0.0075, 0.1665, 0.4913], ["Sn", "16b", 0.0156, 0.329, 0.4934], ["S", "16b", 0.0025, 0.2552, 0.8612], ["S", "16b", 0.0125, 0.079, 0.8672], ["S", "16b", 0.016, 0.4169, 0.8783]]}}, "notes_on_the_results": {"notes": ["The states at the Fermi level are averaged over about 0.1 eV. The mesh of k-points doesn't resolve so few, so they and the Sommerfeld coefficient are only rough.", "Through its 4 S, Cu1 shares corners with 6 Cu (Cu–S–Cu 110 to 115°) and 6 Sn. Through its 4 S, Cu2 shares corners with 8 Cu (Cu–S–Cu 113 to 114°) and 4 Sn. Through its 4 S, Cu3 shares corners with 7 Cu (Cu–S–Cu 110 to 115°) and 5 Sn. Through its 4 S, Sn shares corners with 10 Cu and 2 Sn (Sn–S–Sn 103°).", "Another structure of this formula, a measured one (COD 7246217) in space group Cc, lies 2 meV per atom below the crystal, which counts as a tie, and has nearly the same volume.", "No lower state came from starting with parallel spins.", "Any gap is under 0.05 eV, as the valence and conduction bands touch or nearly do. They are at most 0.01 eV apart.", "With spin–orbit coupling any gap is at most 0.03 eV."]}, "run_times": {"relaxation_and_ground_state": ["The learned potential PET-MAD, first guess at the structure, which DFT may not use (24 atoms): 10 s on 4 vCPUs (AMD EPYC).", "r²SCAN single point (24 atoms, 25 k-points, spin-polarised): 67 s on 4 vCPUs (AMD EPYC).", "r²SCAN single point, 4 runs (24 atoms): from 18 s (96 k-points, light settings) to 38 s (96 k-points, spin-polarised, light settings) on 16 vCPUs (AMD EPYC), summing to 1.9 min.", "r²SCAN relaxation (24 atoms, 96 k-points, 4 steps): 31 s on 16 vCPUs (AMD EPYC).", "r²SCAN single point with band energies, 3 runs (24 atoms, 96 k-points): from 28 s (bands at 9 k-points) to 67 s (bands at 108 k-points) on 16 vCPUs (AMD EPYC), summing to 2.0 min.", "r²SCAN single point with density of states (24 atoms, 63 k-points, 504-point k-mesh for the density of states): 76 s on 16 vCPUs (AMD EPYC).", "r²SCAN+SOC single point with density of states (24 atoms, 63 k-points, 504-point k-mesh for the density of states): 13 min on 16 vCPUs (AMD EPYC).", "r²SCAN+SOC single point with band energies (24 atoms, 63 k-points, bands at 11 k-points): 68 s on 16 vCPUs (AMD EPYC).", "Together these used 5.4 vCPU-hours."]}}